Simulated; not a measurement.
{"formula": "FeSn3Te", "space_group": "Pm-3m", "property": "Mössbauer parameters", "of": {"nucleus": "119Sn"}, "method": {"name": "r²SCAN+rVV10", "program": "dft", "known_error": "In our tests its isomer shifts missed 27 measured ones by 0.12 mm/s on average, and its splittings were typically a quarter off, and too large for tin(II)."}, "notes": ["The parameters are for atoms at rest. Velocities are for the γ ray of 23.87 keV. The splitting has the sign of eQVzz, for the excited level's tabulated quadrupole moment Q of −132 mb (Stone, IAEA, INDC(NDS)-0833, 2021).", "The isomer shift is against CaSnO₃ or SnO₂, from the density at the nucleus by a straight line that is fitted to the measured shifts of 27 sites. How well it ranks similar crystals hasn't been tested.", "Spin–orbit coupling is left out, which can move the gradients at and beside Sn and Te. In our tests it moved some heavy elements' by next to nothing, and Bi's in Bi₂Se₃ by over half.", "The remaining notes are on the crystal's structure and ground state.", "r²SCAN puts the magnetic metals Cr, Fe and Co too low in energy beside many of their compounds, so this crystal's energy above the hull may be too high."], "caution": "The crystal's structure or ground state is in some doubt; see the notes after the results.", "structure": {"cell": {"a": 4.952}, "sites": [["Fe", "1a", 0, 0, 0], ["Sn", "3d", 0.5, 0, 0], ["Te", "1b", 0.5, 0.5, 0.5]], "relaxed_in": "r²SCAN+rVV10", "starting_structure": "a calculated one from the Alexandria database"}, "values": {"sites": {"Sn": {"isomer_shift_mm_per_s": 2.7, "quadrupole_splitting_mm_per_s": 4.72, "Vzz_1e21_V_per_m2": -57.0, "asymmetry": 0, "Vzz_axis": "along ⟨100⟩ (towards a neighbouring Fe)"}}}, "ground_state": {"method": "r²SCAN+rVV10", "program": "dft", "energy_above_hull_meV_per_atom": 182, "magnetic_order": "none"}, "notes_on_the_results": {"notes": ["By Löwdin's projections, Sn's valence shell holds 1.64 s and 2.27 p electrons, of which the p orbital along the axis of Vzz holds 1.08 electrons, and the two across it 0.59 each on average. These counts move charge from anions to cations, so they compare only between sites with like neighbours, and to about 0.03 electron. In our tests such counts followed large changes of a gradient, but not always those of about 10%. In a few test crystals an s electron was worth about +3.6 mm/s of shift, and a p electron −0.4.", "The remaining notes are on the crystal's structure and ground state.", "In r²SCAN+rVV10, a gap as narrow as this crystal's is often half the real one, or less."]}, "run_times": {"this_property": ["r²SCAN+rVV10 single point with electric field gradients (5 atoms, 686 k-points): 10 s on 4 vCPUs (AMD EPYC).", "r²SCAN+rVV10 single point (5 atoms, 686 k-points): 13 s on 4 vCPUs (AMD EPYC).", "Together these used 92 vCPU-seconds."]}}